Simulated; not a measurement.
{"formula": "CsGaBr3", "space_group": "P2_1/c", "property": "electric field gradients and quadrupole couplings", "method": {"name": "r²SCAN+rVV10", "program": "dft", "known_error": "In our tests on 74 crystals, 83 quadrupole couplings of various elements lay typically 10% from the measured ones, and within 25% four times in five, though small ones can be far off."}, "notes": ["The gradients are for atoms at rest. Vzz is the tensor's principal value of largest size. A coupling is the size of eQVzz/h, for the isotope's tabulated quadrupole moment Q (Stone, IAEA, INDC(NDS)-0833, 2021). A site's number counts its element's sites in the structure's order.", "The remaining notes are on the crystal's structure and ground state.", "The gap of a halide in r²SCAN+rVV10 is typically 25 to 35% too narrow, by our tests."], "caution": "Some of these results are doubtful; see the notes after them.", "values": {"sites": {"Cs": {"Vzz_1e21_V_per_m2": 4.48, "asymmetry": 0.97, "isotope": "133Cs", "quadrupole_coupling_size_MHz": 0.371, "highest_NQR_line_MHz": 0.072}, "Ga": {"Vzz_1e21_V_per_m2": -9.22, "asymmetry": 0.1, "isotope": "69Ga", "quadrupole_coupling_size_MHz": 38.1, "highest_NQR_line_MHz": 19.1}, "Br1": {"Vzz_1e21_V_per_m2": 29.5, "asymmetry": 0.14, "Vzz_axis": "towards a neighbouring Ga", "isotope": "79Br", "quadrupole_coupling_size_MHz": 220, "highest_NQR_line_MHz": 110}, "Br2": {"Vzz_1e21_V_per_m2": 30.0, "asymmetry": 0.1, "Vzz_axis": "towards a neighbouring Ga", "isotope": "79Br", "quadrupole_coupling_size_MHz": 224, "highest_NQR_line_MHz": 112}, "Br3": {"Vzz_1e21_V_per_m2": 28.9, "asymmetry": 0.06, "Vzz_axis": "towards a neighbouring Ga", "isotope": "79Br", "quadrupole_coupling_size_MHz": 216, "highest_NQR_line_MHz": 108}}}, "structure": {"cell": {"a": 7.57, "b": 8.311, "c": 13.777, "beta": 121.57}, "sites": [["Cs", "4e", 0.2141, 0.0943, 0.2556], ["Ga", "4e", 0.0917, 0.6159, 0.0526], ["Br", "4e", 0.1439, 0.177, 0.9653], ["Br", "4e", 0.3034, 0.726, 0.9883], ["Br", "4e", 0.3085, 0.5631, 0.2524]], "relaxed_in": "r²SCAN+rVV10", "starting_structure": "a guess, made by putting other elements into another crystal's structure, and relaxing or resizing it with learned potentials"}, "ground_state": {"method": "r²SCAN+rVV10", "program": "dft", "energy_above_hull_meV_per_atom": 0, "magnetic_order": "none"}, "notes_on_the_results": {"notes": ["By Löwdin's projections, Br1's p orbital along the axis of Vzz holds 1.59 electrons, and the two across it 1.86 each on average; Br2's p orbital along the axis of Vzz holds 1.59 electrons, and the two across it 1.87 each on average; Br3's p orbital along the axis of Vzz holds 1.59 electrons, and the two across it 1.86 each on average. These counts move charge from anions to cations, so they compare only between sites with like neighbours, and to about 0.03 electron. In our tests such counts followed large changes of a gradient, but not always those of about 10%.", "Where the asymmetry is near 1, Vzz's sign and axis say little."]}, "run_times": {"this_property": ["r²SCAN+rVV10 single point with electric field gradients (20 atoms, 60 k-points): 25 s on 16 vCPUs (Intel Xeon).", "r²SCAN+rVV10 single point (20 atoms, 60 k-points): 30 s on 16 vCPUs (Intel Xeon).", "Together these used 15 vCPU-minutes."]}}